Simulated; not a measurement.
{"formula": "Ca2Rh5InAs2", "space_group": "P4/mbm", "property": "orbital make-up of the electronic states", "method": {"name": "r²SCAN, with Löwdin's projections of the states", "program": "our DFT code", "known_error": "In our tests on 61 crystals, our DFT code and VASP agreed within 0.05 eV on a centre and 1 point on a share nine times in ten, but another choice of orbitals often changes a share by 10 to 60% of itself, and typically moves a centre by 0.1 eV, or by 0.3 for an early metal's d and 0.7 for a metal's p."}, "notes": ["Our DFT code projects the states on free atoms' orbitals, made orthogonal by Löwdin's method, and our own script averages over energy, so counts and shares are approximate.", "A shell's centre is the mean energy of the middle 80% of its filled states, over all its element's atoms, and its marks are the means around their 10% and 90% points. Its count includes its share of the bonds, so a formally empty shell has one too.", "Energies are from the Fermi level, and states are counted down to −12 eV, or −17 for In 5s, In 5p, As 4s and As 4p. A shell may have gaps between its marks, so its centre is a mean and needn't be a level. Weight in a distant band can pull a mark far out, and the centre too.", "Densities of states are of both spins, and are converged to about 5%, except beside narrow peaks and in dips. Those at the Fermi level are averaged over about 0.1 eV, so beside a steep edge they take in its tail.", "The rest of the states lies in shells that aren't named, such as most elements' outer s, or in no orbital, as between the atoms. Most metals' empty p shells aren't projected on, so their neighbours' counts and shares take in part of that weight.", "The empty d shell of Ca is projected on for the shares, and not for the counts.", "The d shell of Ca is wide enough to take in part of the neighbours' states, so its weight at the Fermi level can be too high.", "These states are calculated without spin–orbit coupling, which would split In 5p."], "structure": {"cell": {"a": 9.85, "c": 3.543}, "sites": [["Ca", "4g", 0.1732, 0.6732, 0], ["Rh", "2c", 0, 0.5, 0.5], ["Rh", "8j", 0.0691, 0.2139, 0.5], ["In", "2a", 0, 0, 0], ["As", "4g", 0.3744, 0.8744, 0]], "relaxed_in": "r²SCAN", "starting_structure": "a calculated one from the Alexandria database"}, "values": {"filled_shells": {"Rh 4d": {"electrons_per_atom": 8.5, "centre_eV": -2.57, "lower_mark_eV": -4.8, "upper_mark_eV": -1.2}, "In 5s": {"electrons_per_atom": 1.2, "centre_eV": -6.3, "lower_mark_eV": -7.6, "upper_mark_eV": -4.0}, "In 5p": {"electrons_per_atom": 2.3, "centre_eV": -2.87, "lower_mark_eV": -5.6, "upper_mark_eV": -0.8}, "As 4s": {"electrons_per_atom": 1.6, "centre_eV": -12.77, "lower_mark_eV": -13.4, "upper_mark_eV": -8.3}, "As 4p": {"electrons_per_atom": 3.5, "centre_eV": -5.17, "lower_mark_eV": -6.7, "upper_mark_eV": -1.9}}, "states_at_the_fermi_level_per_eV_per_atom": 0.29, "mean_states_per_eV_per_atom_in_ranges_from_the_fermi_level": {"−1.5 to 0 eV": 0.6, "−0.3 to 0 eV": 0.32, "0 to 0.3 eV": 0.27, "0 to 1.5 eV": 0.51}, "shares_at_the_fermi_level_percent": {"Rh 4d": 59, "As 4p": 13, "In 5p": 7, "Ca 3d": 6, "As 4s": 4, "In 5s": 1, "the rest": 9}, "states_at_the_fermi_level_per_eV_per_atom_of_its_element": {"Ca 3d": 0.089, "Rh 4d": 0.35, "In 5s": 0.033, "In 5p": 0.21, "As 4s": 0.063, "As 4p": 0.19}}, "ground_state": {"method": "r²SCAN", "program": "our DFT code", "energy_above_hull_meV_per_atom": 22, "magnetic_order": "none"}, "notes_on_the_results": {"notes": ["Within 1.5 eV of the Fermi level the density of states, per eV and atom and averaged over about 0.1 eV, is highest (1.41) at −1.35 eV. Within 1.5 eV of the Fermi level it is lowest (0.25) at −0.35 eV."]}, "run_times": {"this_property": ["Our DFT code, r²SCAN single point with density of states, 2 runs (20 atoms, 160 k-points, 931-point k-mesh for the density of states): 39 to 52 s each on 16 vCPUs.", "Of these, the runs added for the analysis of the shells (methods run: r²SCAN) used 14 vCPU-minutes.", "Of these, the runs added for the analysis of the Fermi level (methods run: r²SCAN) used 10 vCPU-minutes.", "A calculation may also rest on runs that weren't added for it."]}}